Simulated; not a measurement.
{"formula": "Cs2PaNp2S6", "space_group": "C2/m", "property": "band gap", "method": {"name": "HSE06, without phonons or spin–orbit coupling", "program": "dft", "known_error": "We have no test on such magnets, and in our tests on four magnetic dioxides of actinides HSE06 missed the measured gap by 0.3 eV on average."}, "notes": ["Whether the gap is direct is judged in the zone of the magnetic cell, which is 4 times as large as the crystal's primitive cell and folds its bands.", "Spin–orbit coupling, which is left out, splits a partly filled f shell, and may change this gap markedly.", "The remaining notes are on the crystal's structure and ground state.", "Few compounds of Pa have been made, so a missing competing phase is likelier than usual.", "A partly filled 5f shell has several states in r²SCAN, and a calculation can end in one that is up to 0.1 eV per atom above the lowest, with another gap and another ranking of the magnetic orders.", "The ground state's moments on protactinium and neptunium are the spins alone, without the orbital moments that spin–orbit coupling brings. The real moments on protactinium and neptunium, and their order, may be quite different, or they may vanish.", "r²SCAN puts the filled 5f levels of protactinium and neptunium too high and the empty ones too low, so the real gap may be much wider than r²SCAN's.", "r²SCAN+rVV10 can choose the wrong magnetic order, or give one to a crystal that really has none."], "caution": "The crystal's structure or ground state is in some doubt; see the notes after the results.", "structure": {"cell": {"a": 7.146, "b": 12.324, "c": 8.495, "beta": 106.4}, "sites": [["Cs", "4g", 0, 0.1686, 0], ["Pa", "2c", 0, 0, 0.5], ["Np", "4h", 0, 0.3341, 0.5], ["S", "4i", 0.2633, 0, 0.3193], ["S", "8j", 0.2228, 0.1636, 0.68]], "relaxed_in": "r²SCAN+rVV10", "starting_structure": "a calculated one from the Alexandria database"}, "values": {"band_gap_eV": 1.91, "gap_type": "direct", "least_direct_gap_eV": 1.91, "band_gap_with_spin_orbit_eV": null}, "ground_state": {"method": "r²SCAN+rVV10", "program": "dft", "energy_above_hull_meV_per_atom": 12, "band_gap_eV": 0.61, "band_gap_with_spin_orbit_eV": 0.42, "magnetic_order": "antiferromagnetic"}, "notes_on_the_results": {"notes": ["HSE06 with spin–orbit coupling isn't set up here for magnets. The change that the coupling makes in r²SCAN+rVV10 would leave a gap of 1.72 eV, but what it does to this partly filled shell there needn't hold in HSE06.", "The remaining notes are on the crystal's structure and ground state.", "The ground state's band edges weren't searched for again with spin–orbit coupling, so its gap with that may be too wide."]}, "run_times": {"this_property": ["HSE06 single point with band energies, 2 runs (44 atoms, 4 k-points, bands at 3 k-points, spin-polarised): 45 to 89 min each on 32 vCPUs.", "PBEsol+U single point, with its SCF unconverged, 2 runs (44 atoms, 3 k-points, spin-polarised): 2.4 to 7.2 min each on 4 vCPUs.", "PBEsol+U single point (44 atoms, 3 k-points, spin-polarised): 9.4 min on 16 vCPUs (Intel Xeon).", "PBEsol+U single point (44 atoms, 3 k-points, spin-polarised): 2.4 min on 4 vCPUs (AMD EPYC).", "PBEsol+U search for the lowest filling of the orbitals (44 atoms, 3 k-points, spin-polarised, light settings): 11 min on 4 vCPUs (AMD EPYC).", "Together these used 76 vCPU-hours."]}}